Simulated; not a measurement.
{"formula": "TiPdSn", "space_group": "P6_3/mmc", "property": "Mössbauer parameters", "of": {"nucleus": "119Sn"}, "method": {"name": "r²SCAN", "program": "dft", "known_error": "In our tests its isomer shifts missed 27 measured ones by 0.12 mm/s on average, and its splittings were typically a quarter off, and too large for tin(II)."}, "notes": ["The parameters are for atoms at rest. Velocities are for the γ ray of 23.87 keV. The splitting has the sign of eQVzz, for the excited level's tabulated quadrupole moment Q of −132 mb (Stone, IAEA, INDC(NDS)-0833, 2021).", "The hyperfine field rests on the calculated magnetic order, leaves out its orbital and dipolar parts, and isn't given as a value. At Sb in Pd₂MnSb it was 15% too large (Phys. Rev. C 13, OSTI 7362589).", "The isomer shift is against CaSnO₃ or SnO₂, from the density at the nucleus by a straight line that is fitted to the measured shifts of 27 sites. How well it ranks similar crystals hasn't been tested.", "Spin–orbit coupling is left out, which can move the gradients at and beside Sn. In our tests it moved some heavy elements' by next to nothing, and Bi's in Bi₂Se₃ by over half.", "The gradients are those of the magnetic state, whose order, uneven filling of the orbitals or slight distortion can give a site a gradient or an asymmetry that the structure's symmetry forbids.", "The remaining notes are on the crystal's structure and ground state.", "A non-collinear magnetic order, of which none was calculated, may be lower."], "caution": "The crystal's structure or ground state is in some doubt; see the notes after the results.", "values": {"sites": {"Sn": {"isomer_shift_mm_per_s": 1.54, "quadrupole_splitting_mm_per_s": -1.36, "Vzz_1e21_V_per_m2": 16.4, "asymmetry": 0.02, "Vzz_axis": "along c (towards a neighbouring Pd)", "contact_hyperfine_field_T": null}}}, "structure": {"cell": {"a": 4.572, "c": 5.871}, "sites": [["Ti", "2a", 0, 0, 0], ["Pd", "2c", "1/3", "2/3", 0.25], ["Sn", "2d", "1/3", "2/3", 0.75]], "relaxed_in": "r²SCAN", "starting_structure": "a calculated one from the Open Quantum Materials Database"}, "ground_state": {"method": "r²SCAN", "program": "dft", "energy_above_hull_meV_per_atom": 92, "magnetic_order": "antiferromagnetic"}, "notes_on_the_results": {"notes": ["At Sn the calculation gives a contact hyperfine field of size 4.5 T.", "By Löwdin's projections, Sn's valence shell holds 1.38 s and 3.15 p electrons, of which the p orbital along the axis of Vzz holds 0.95 electrons, and the two across it 1.10 each on average. These counts move charge from anions to cations, so they compare only between sites with like neighbours, and to about 0.03 electron. In our tests an imbalance of under 0.2 electron followed the gradient poorly. In a few test crystals an s electron was worth about +3.6 mm/s of shift, and a p electron −0.4.", "The remaining notes are on the crystal's structure and ground state.", "The crystal's relaxation began in space group P6_3mc with 6 atoms in the primitive cell, and ended within 0.03 Å of the higher symmetry of space group P6_3/mmc.", "The crystal lies 92 meV per atom above another structure of this formula, one from the Materials Project in space group F-43m.", "Only some starts reach its moments, and DFT often gives such a metal moments that the real one lacks, so this one's may not be real.", "In its magnetic order, a distortion strains the crystal by up to 0.6% and shifts atoms by up to 0.01 Å, which is averaged out in the structure that is given."]}, "run_times": {"this_property": ["r²SCAN single point with electric field gradients, 3 runs (12 atoms, spin-polarised): from 73 s (420 k-points) to 3.4 min (864 k-points) on 16 vCPUs (Intel Xeon), summing to 6.9 min.", "r²SCAN single point (12 atoms, 576 k-points, spin-polarised): 2.2 min on 16 vCPUs (Intel Xeon).", "Together these used 2.4 vCPU-hours."]}}